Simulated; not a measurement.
{"formula": "Mn2B", "space_group": "I4/mcm", "property": "surface energy and work function", "of": {"face": "(1 1 0)", "terminations": ["Mn, with 2 B at 0.65 Å beneath it as cut", "2 Mn, with Mn at 1.17 Å beneath it as cut"]}, "method": {"name": "r²SCAN on a slab", "program": "dft"}, "notes": ["The cut breaks 59.6 Mn–Mn (2.35 to 2.73 Å) and 26.5 Mn–B (2.19 Å) bonds per nm², for the two new faces together.", "The slab's two sides differ, so its energy and stress are their means, and any pair of numbers is in the order of the terminations.", "The slab is bare and stoichiometric. A learned potential (PET-OMat) chose its cut and starting positions, from which r²SCAN relaxed it, with its middle held.", "The remaining notes are on the crystal's structure and ground state.", "r²SCAN can give a metal moments that are too large, or that the real one lacks, and can choose the wrong order."], "caution": "Some of these results are doubtful; see the notes after them.", "structure": {"cell": {"a": 5.097, "c": 4.229}, "sites": [["Mn", "8h", 0.1625, 0.6625, 0], ["B", "4a", 0, 0, 0.25]], "relaxed_in": "r²SCAN", "starting_structure": "a measured one from the Crystallography Open Database", "slab": {"atoms": 18, "thickness_A": 10.9, "surface_cell": {"a": 4.15, "b": 4.15, "gamma": 118.7}}}, "values": {"mean_surface_energy_J_per_m2": null, "work_function_eV": null}, "ground_state": {"method": "r²SCAN", "program": "dft", "energy_above_hull_meV_per_atom": 40, "magnetic_order": "ferrimagnetic"}, "notes_on_the_results": {"notes": ["The slab, or the cell that it's set against, may not have kept the crystal's state of spins and orbitals. So its figures are unreliable, and none is given as a value.", "The remaining notes are on the crystal's structure and ground state.", "In its magnetic order, a distortion strains the crystal by up to 1.0% and shifts atoms by up to 0.01 Å, which is averaged out in the structure that is given."], "on_the_method": {"known_error": "None applies, since it gives no value."}}, "run_times": {"this_property": ["The learned potential PET-OMat, first guess at the structure, which DFT may not use (6 atoms): 10 s on 4 vCPUs (AMD EPYC).", "The learned potential PET-OMat, screening and relaxations of candidate slabs, 4 runs (at most 96 atoms): from 35 s (1 face) to 3.3 min (13 faces) on 16 vCPUs (AMD EPYC), summing to 5.4 min.", "r²SCAN relaxation in a fixed cell, with its SCF unconverged, 4 runs (spin-polarised, cell with vacuum): from 3.8 min (18 atoms, 81 k-points) to 87 min (48 atoms, 36 k-points, 8 steps) on 16 vCPUs (AMD EPYC), summing to 1.8 h.", "r²SCAN relaxation in a fixed cell, 3 runs (spin-polarised, cell with vacuum): from 33 min (24 atoms, 81 k-points, 7 steps) to 3.1 h (48 atoms, 36 k-points, 16 steps) on 32 vCPUs (AMD EPYC), summing to 4.2 h.", "r²SCAN relaxation in a fixed cell (18 atoms, 81 k-points, spin-polarised, cell with vacuum, 10 steps): 29 min on 16 vCPUs (AMD EPYC).", "r²SCAN single point, 8 runs (spin-polarised): from 94 s (6 atoms, 3,718 k-points) to 30 min (48 atoms, 78 k-points, cell with vacuum) on 16 vCPUs, summing to 53 min.", "Together these used 187 vCPU-hours.", "These runs were for 4 cuts of its faces together."]}}